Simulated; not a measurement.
{"formula": "YIrGa4", "space_group": "Cmcm", "property": "Mössbauer parameters", "of": {"nucleus": "193Ir"}, "method": {"name": "r²SCAN", "program": "dft", "known_error": "These runs use's own PAW data, which differ from the ground state's."}, "notes": ["Spin–orbit coupling is left out, which can move the gradients at and beside Ir. In our tests it moved some heavy elements' by next to nothing, and Bi's in Bi₂Se₃ by over half."], "values": {"sites": {"Ir": {"isomer_shift_mm_per_s": 0.44, "quadrupole_splitting_mm_per_s": 1.93, "Vzz_1e21_V_per_m2": 12.2, "asymmetry": 0.36, "Vzz_axis": "along c"}}}, "structure": {"cell": {"a": 4.217, "b": 15.465, "c": 6.6}, "sites": [["Y", "4c", 0, 0.3754, 0.25], ["Ir", "4c", 0, 0.7199, 0.25], ["Ga", "4a", 0, 0, 0], ["Ga", "4c", 0, 0.5625, 0.25], ["Ga", "8f", 0, 0.1808, 0.0493]], "relaxed_in": "r²SCAN", "starting_structure": "a calculated one from the Open Quantum Materials Database"}, "ground_state": {"method": "r²SCAN", "program": "dft", "energy_above_hull_meV_per_atom": 63, "magnetic_order": "none"}, "notes_on_the_results": {"notes": ["The parameters are for atoms at rest. Velocities are for the γ ray of 73 keV. The splitting has the sign of eQVzz, for the ground level's tabulated quadrupole moment Q of +751 mb (Stone, IAEA, INDC(NDS)-0833, 2021).", "By Löwdin's projections in the DFT code, Ir's d orbitals hold 8.13 electrons, and dxy + dx²−y² − (dxz + dyz)/2 − dz² is −0.01, with z along the axis of Vzz. These counts move charge from anions to cations, so they compare only between sites with like neighbours, and to about 0.03 electron. A positive imbalance makes Vzz more positive, but uneven p orbitals, which aren't counted, often outweigh it.", "The isomer shift is against Ir metal, from the density at the nucleus by a straight line that is fitted to the measured shifts of 7 sites. So few sites make the known error itself unsure, and five of them are complex ions, which we calculated in salts of our own choice."]}, "run_times": {"this_property": ["r²SCAN single point with electric field gradients (12 atoms, 900 k-points): 71 s on 4 vCPUs (Intel Xeon).", "r²SCAN single point with electric field gradients on a coarser k-mesh as a check (12 atoms, 480 k-points): 44 s on 4 vCPUs (Intel Xeon).", "r²SCAN single point (12 atoms, 480 k-points): 14 s on 16 vCPUs (AMD EPYC).", "Together these used 11 vCPU-minutes."]}}